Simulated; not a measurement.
{"formula": "MoPt2", "space_group": "Immm", "property": "relaxed structure and formation energy", "method": {"name": "r²SCAN", "program": "our DFT code", "known_error": "On alloys and other crystals with few anions or none in our tests, it missed measured formation enthalpies by 0.05 eV per atom and volumes by 1.5% on average."}, "notes": ["A learned potential took the relaxation's first steps, and DFT finished it. No distortion of lower symmetry was looked for, except any that an order of spins or orbitals brings, so the crystal may be unstable against one.", "The values with spin–orbit coupling rest on a further run, with no atom moved. All the others leave it out. In our tests on six compounds, our DFT code and VASP differed by 0.01 eV per atom on average in the coupling's effect on the formation energy.", "The hull is built from a list of measured and predicted phases of these elements, in the same method. Most of those were relaxed by a learned potential and then loosely by DFT, which in a few left the potential's cell as it was.", "In our tests the cohesive energies of 22 transition metals missed by 0.4 eV per atom on average, and a compound carries its elements' errors in proportion.", "The states at the Fermi level are averaged over about 0.1 eV.", "The formation energy is relative to bcc Mo and fcc Pt.", "Our list of phases has no other structure of this formula, so none was compared."], "structure": {"cell": {"a": 2.761, "b": 3.952, "c": 8.308}, "sites": [["Mo", "2a", 0, 0, 0], ["Pt", "4i", 0, 0, 0.3367]], "relaxed_in": "r²SCAN", "before_relaxation": {"source": "a calculated one from the Materials Project", "space_group": "Immm", "cell": {"a": 2.758, "b": 3.964, "c": 8.313}, "sites": [["Mo", "2a", 0, 0, 0], ["Pt", "4i", 0, 0, 0.3367]]}}, "values": {"formation_energy_eV_per_atom": -0.387, "energy_above_hull_meV_per_atom": 0, "cohesive_energy_eV_per_atom": 6.05, "band_gap_eV": 0.0, "states_at_fermi_level_per_eV_per_atom": 0.6, "unenhanced_sommerfeld_coefficient_mJ_per_K2_per_mol_of_atoms": 1.41, "density_g_per_cm3": 17.81, "volume_Å3_per_atom": 15.11, "magnetic_order": "none", "formation_energy_with_spin_orbit_eV_per_atom": -0.372, "band_gap_with_spin_orbit_eV": 0.0, "states_at_fermi_level_with_spin_orbit_per_eV_per_atom": 0.6, "dimensions_of_bonding": 3, "is_polar": false, "nearest_neighbours_Å": {"Pt–Pt": 2.71, "Mo–Mo": 2.76}, "neighbours": {"Mo": "2 Mo at 2.76 Å and 10 Pt (8 at 2.77 and 2 at 2.80 Å) [cuboctahedron]", "Pt": "7 Pt (1 at 2.71, 2 at 2.76 and 4 at 2.81 Å) and 5 Mo (4 at 2.77 and 1 at 2.80 Å) [cuboctahedron]"}, "lowest_mixture_of_other_formulas": [{"formula": "MoPt3", "space_group": "Pmmn", "share_of_atoms": 0.667, "formation_energy_eV_per_atom": -0.301, "structure_is_by_analogy": true}, {"formula": "MoPt", "space_group": "Pmma", "share_of_atoms": 0.333, "formation_energy_eV_per_atom": -0.348, "structure_is_from": "the Materials Project"}], "energy_above_that_mixture_meV_per_atom": -70}, "measured": ["Measured: volume 15.06 Å³/atom (diffraction).", "Measured: volume 14.77 Å³/atom (diffraction)."], "notes_on_the_results": {"notes": ["The relaxed crystal is itself among the listed phases, one from the Materials Project, and the Materials Project or the COD lists a sample in its space group.", "No lower state came from starting with parallel or opposed spins."]}, "run_times": {"relaxation_and_ground_state": ["Our DFT code, r²SCAN single point, 12 runs: from 4 s (3 atoms, 648 k-points, light settings) to 1.7 min (6 atoms, 480 k-points, spin-polarised, light settings) on 4 vCPUs, summing to 6.5 min.", "Our DFT code, r²SCAN relaxation (3 atoms, 960 k-points, 5 steps): 34 s on 4 vCPUs (Intel Xeon).", "Our DFT code, r²SCAN relaxation (3 atoms, 4,608 k-points, 5 steps): 51 s on 16 vCPUs (Intel Xeon).", "Our DFT code, r²SCAN single point with band energies (3 atoms, 960 k-points, bands at 711 k-points): 24 s on 4 vCPUs (Intel Xeon).", "Our DFT code, r²SCAN single point with density of states (3 atoms, 3,087 k-points): 23 s on 4 vCPUs (Intel Xeon Platinum 8488C).", "Our DFT code, r²SCAN+SOC single point with density of states (3 atoms, 3,087 k-points): 24 s on 16 vCPUs (AMD EPYC).", "Together these used 51 vCPU-minutes."]}}